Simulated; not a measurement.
{"formula": "Cu3TaTe4", "space_group": "P-43m", "property": "Seebeck coefficient against doping and temperature", "of": {"carriers": "electrons"}, "method": {"name": "Boltzmann equation at a constant relaxation time, on r²SCAN's bands with spin–orbit coupling and without rVV10", "program": "The DFT code and BoltzTraP2 26.3.1", "known_error": "In our only tests with gaps over 1 eV in r²SCAN, on three oxides and TiCoSb, whose gaps reach 2.2 eV, it fell short of all 14 measured coefficients, typically by a third."}, "notes": ["BoltzTraP2 interpolated the bands from 97 k-points that symmetry leaves distinct, and misses further points near the edges by about 2 meV.", "Each mass is that of one parabolic band with as many electrons and the same conductivity or Seebeck coefficient. Those are of the electrons alone, and count the undoped crystal's own among them.", "While one sign of carrier conducts, the coefficient depends on how the relaxation time changes with energy, and not on its length. The second set of values has scattering in proportion to the density of states, which in doped crystals missed measurements by more, nearly always falling short, and sometimes had the wrong sign.", "The highest power factor is sought among the dopings of 10¹⁷ to 10²¹ per cm³ that give the coefficient the carriers' own sign, and leave the Fermi level within 0.5 eV of the gap.", "Doping only moves the Fermi level in the static crystal's bands, which is crude at 10²¹ per cm³. Phonon drag and polarons are left out, and whether the crystal can be so doped or so heated isn't calculated.", "The remaining notes are on the crystal's structure and ground state.", "r²SCAN+rVV10 puts Cu's and Ag's filled d levels too high, so such a compound's gap is typically 0.6 to 1.1 eV too narrow, and can close."], "caution": "Some of these results are doubtful; see the notes after them.", "structure": {"cell": {"a": 5.902}, "sites": [["Cu", "3c", 0, 0.5, 0.5], ["Ta", "1b", 0.5, 0.5, 0.5], ["Te", "4e", 0.2408, 0.2408, 0.2408]], "relaxed_in": "r²SCAN+rVV10", "starting_structure": "a calculated one from the Materials Project"}, "values": {"net_doping_per_cm3": [1e+18, 1e+19, 1e+20, 1e+21], "seebeck_coefficient_microvolt_per_K": {"300 K": [-618, -420, -225, -66], "600 K": [-693, -495, -298, -112], "900 K": [-658, -537, -340, -150]}, "seebeck_coefficient_with_scattering_by_density_of_states_microvolt_per_K": {"300 K": [-580, -382, -188, -33], "600 K": [-648, -450, -253, -67], "900 K": [-416, -486, -291, -99]}, "conductivity_over_relaxation_time_1e18_per_ohm_m_s": {"300 K": [0.022, 0.22, 2.2, 22], "600 K": [0.021, 0.21, 2.1, 19], "900 K": [0.02, 0.18, 1.8, 16]}, "undoped_seebeck_coefficient_microvolt_per_K": {"600 K": 398, "900 K": 258}, "undoped_seebeck_coefficient_with_scattering_by_density_of_states_microvolt_per_K": {"600 K": 867, "900 K": 561}, "undoped_conductivity_over_relaxation_time_1e18_per_ohm_m_s": {"600 K": 0.00012, "900 K": 0.0087}, "undoped_carriers_of_each_sign_per_cm3": {"600 K": 1600000000000000.0, "900 K": 1.5e+17}, "fermi_level_above_the_conduction_band_bottom_eV": {"300 K": [-0.12, -0.06, 0.0, 0.14], "600 K": [-0.3, -0.18, -0.05, 0.11], "900 K": [-0.5, -0.32, -0.14, 0.08]}, "conductivity_mass_in_electron_masses": {"300 K": [1.3, 1.3, 1.3, 1.3], "600 K": [1.3, 1.3, 1.3, 1.5], "900 K": [1.5, 1.5, 1.6, 1.8]}, "seebeck_mass_in_electron_masses": {"300 K": [2.6, 2.6, 2.6, 2.2], "600 K": [2.3, 2.3, 2.3, 2.1], "900 K": [2.2, 2.2, 2.2, 2.0]}, "highest_power_factor_over_relaxation_time_1e10_W_per_m_K2_s": {"300 K": 14, "600 K": 28, "900 K": 37}, "doping_at_that_power_factor_per_cm3": {"300 K": 3e+20, "600 K": 5e+20, "900 K": 7e+20}, "seebeck_coefficient_at_that_power_factor_microvolt_per_K": {"300 K": -142, "600 K": -167, "900 K": -177}, "gap_of_these_bands_eV": 1.17}, "ground_state": {"method": "r²SCAN+rVV10", "program": "dft", "energy_above_hull_meV_per_atom": 0, "magnetic_order": "none"}, "notes_on_the_results": {"notes": ["The undoped crystal's own electrons and holes change the coefficient by 10 μV/K or more up to 10¹⁸ per cm³ at 900 K, and the second set's often at heavier doping and lower temperature too. Those values hang on the gap, and on giving electrons and holes the same relaxation time. r²SCAN usually makes a gap too narrow. HSE06 gives these bands a gap of 1.58 eV.", "The bands have a gap of 1.17 eV, against a gap of 1.27 eV without spin–orbit coupling.", "Within 0.3 eV of their bottom, the conduction bands have minima at X (3 valleys). Valleys with a barrier of under 15 meV between them count as one.", "The undoped values hang on the gap, and the coefficient above all on the assumption that electrons and holes have the same relaxation time. At 600 K they hold only for a perfect crystal, since a real one's defects can outnumber so few carriers. At 600 K the coefficient can be tens of μV/K off, since the sums count no state over 18 kT from the Fermi level. At 300 K the gap is too wide for the sums to give them."]}, "run_times": {"this_property": ["r²SCAN single point, 2 runs (8 atoms): 4 s (54 k-points) and 7 s (256 k-points) on 4 vCPUs (AMD EPYC).", "r²SCAN single point with band energies, 2 runs (8 atoms, 54 k-points): 8 s (bands at 19 k-points) and 13 s (bands at 29 k-points) on 4 vCPUs (AMD EPYC).", "r²SCAN+SOC single point with band energies, 3 runs (8 atoms, 54 k-points): from 34 s (bands at 33 k-points) to 54 s (bands at 85 k-points) on 16 vCPUs, summing to 2.1 min.", "BoltzTraP2, band interpolation and Boltzmann transport (8 atoms, 16 bands, 97 irreducible k-points): 6 s on 4 vCPUs (Intel Xeon).", "BoltzTraP2, band interpolation and search for valleys (8 atoms, 16 bands, 97 irreducible k-points): 3 s on 4 vCPUs (Intel Xeon).", "Together these used 37 vCPU-minutes."]}}